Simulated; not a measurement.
{"formula": "Sr3Cr2O8", "space_group": "P1", "property": "relaxed structure and formation energy", "method": {"name": "r²SCAN+U (U = 1 eV on Cr)", "program": "dft", "known_error": "On oxides and halides with a U in our tests, it missed measured formation enthalpies by 0.03 eV per atom and volumes by 1% on average. Its competing phases and elements may have used any of our builds. Put on one zero, their energies agreed within 0.13 meV per atom in nine of ten, but about one magnetic run in fifty ended in another state."}, "notes": ["A learned potential took the relaxation's first steps, and DFT finished it. No distortion of lower symmetry was looked for, except any that an order of spins or orbitals brings, so the crystal may be unstable against one.", "The hull is built from a list of measured and predicted phases of these elements, in the same method. Most of those were relaxed by a learned potential and then loosely by DFT, which in a few left the potential's cell as it was.", "The energies of the metals with a U, and of O₂, F₂ and Cl₂, each have a shift that is fitted to measured formation enthalpies.", "A label such as Sr1 counts that element's sites, in the structure's order.", "The formation energy is relative to fcc Sr (ferromagnetic in r²SCAN, unlike the real metal; the moments lower that metal by about 8 meV per Sr atom), Cr's fitted energy and O₂'s fitted energy.", "r²SCAN+U can choose the wrong magnetic order, or give one to a crystal that really has none."], "caution": "Some of these results are doubtful; see the notes after them.", "structure": {"cell": {"a": 5.562, "b": 5.563, "c": 7.449, "alpha": 67.98, "beta": 68.14, "gamma": 59.99}, "sites": [["Sr", "1a", 0, 0, 0], ["Sr", "1a", 0.168, 0.2017, 0.3907], ["Sr", "1a", 0.7625, 0.7949, 0.6095], ["Cr", "1a", 0.3717, 0.4036, 0.7832], ["Cr", "1a", 0.5597, 0.5928, 0.217], ["O", "1a", 0.2244, 0.7652, 0.6968], ["O", "1a", 0.2008, 0.715, 0.3129], ["O", "1a", 0.2476, 0.3165, 0.0303], ["O", "1a", 0.2572, 0.2562, 0.6866], ["O", "1a", 0.5976, 0.6768, 0.9698], ["O", "1a", 0.693, 0.7402, 0.2971], ["O", "1a", 0.7315, 0.2824, 0.7018], ["O", "1a", 0.712, 0.2322, 0.3054]], "relaxed_in": "r²SCAN+U (U = 1 eV on Cr)", "before_relaxation": {"source": "a calculated one from the Alexandria database", "space_group": "P1", "cell": {"a": 5.659, "b": 5.668, "c": 7.508, "alpha": 67.99, "beta": 68.12, "gamma": 60.17}, "sites": [["Sr", "1a", 0, 0, 0], ["Sr", "1a", 0.1631, 0.2029, 0.3926], ["Sr", "1a", 0.7575, 0.7986, 0.6088], ["Cr", "1a", 0.3658, 0.4061, 0.7831], ["Cr", "1a", 0.5516, 0.5953, 0.2184], ["O", "1a", 0.1925, 0.7664, 0.7002], ["O", "1a", 0.1938, 0.6918, 0.3131], ["O", "1a", 0.236, 0.322, 0.0312], ["O", "1a", 0.2773, 0.2339, 0.6863], ["O", "1a", 0.587, 0.6867, 0.9697], ["O", "1a", 0.6614, 0.7688, 0.2958], ["O", "1a", 0.7233, 0.3076, 0.7031], ["O", "1a", 0.7263, 0.238, 0.3059]]}}, "values": {"formation_energy_eV_per_atom": -2.668, "energy_above_hull_meV_per_atom": 0, "band_gap_eV": 0.49, "gap_is_direct": false, "least_direct_gap_eV": 0.56, "density_g_per_cm3": 4.56, "volume_Å3_per_atom": 13.85, "magnetic_order": "ferromagnetic", "kind_of_order_is_decided_in_this_method": true, "net_moment_μB_per_formula_unit": 2.0, "dimensions_of_bonding": 3, "is_polar": true, "nearest_neighbours_Å": {"Cr–O": 1.68, "Sr–O": 2.43}, "neighbours": {"Sr1": "10 O (8 at 2.57 to 2.85 and 2 at 3.25 to 3.28 Å) [2 more O at 3.59 to 3.61 Å]", "Sr2 and Sr3": "10 O at 2.43 to 2.95 Å", "Cr1 and Cr2": "4 O at 1.68 to 1.70 Å [CrO₄ tetrahedron, angles 105 to 116°]", "O1, O2, O4, O6, O7 and O8": "1 Cr at 1.70 Å and 4 Sr at 2.57 to 2.95 Å", "O3 and O5": "1 Cr at 1.68 Å and 3 Sr (1 at 2.43, 1 at 2.83 to 2.85 and 1 at 3.25 to 3.28 Å)"}, "shortest_distances_of_other_pairs_Å": {"Sr–Cr": 3.37, "Sr–Sr": 3.53, "Cr–Cr": 3.8}, "lowest_mixture_of_other_formulas": [{"formula": "Sr2CrO4", "space_group": "Pna2_1", "share_of_atoms": 0.538, "formation_energy_eV_per_atom": -2.801, "structure_is_from": "the Materials Project"}, {"formula": "SrCrO4", "space_group": "P2_1/c", "share_of_atoms": 0.462, "formation_energy_eV_per_atom": -2.479, "structure_is_from": "the Materials Project"}], "energy_above_that_mixture_meV_per_atom": -15}, "measured": ["Measured at an unlisted temperature, in space group R-3m: a = 5.562 Å and c = 20.221 Å (Cuno and Müller-Buschbaum, Zeitschrift für anorganische und allgemeine Chemie, 1989; COD 2002131). The relaxed volume is 0.3% smaller. The relaxed crystal is less symmetric than the measured one: its cell's shape differs by strains of up to 0.3%, and its atoms are displaced by up to 0.23 Å.", "Measured on Sr3Cr2O8 (monoclinic, orbitally ordered, C2/c): saturation moment per atom 0.1515 μB (single crystal, in a saturating field, 1.5 K, pulsed high-field magnetisation).", "Measured on Sr3Cr2O8 (R-3m): volume 13.89 Å³/atom (diffraction)."], "notes_on_the_results": {"notes": ["Through its 10 O, Sr1 shares faces with 6 Sr, edges with 2 Sr and 4 Cr, and corners with 4 Sr and 2 Cr. Through their 10 O, Sr2 and Sr3 each share faces with 6 Sr, edges with 1 Sr and 3 Cr, and corners with 6 Sr and 4 Cr. Through its 4 O, each Cr shares edges with 5 Sr, and corners with 5 Sr.", "Another structure of this formula, one from the Materials Project in space group C2, is level with the crystal, and has nearly the same volume.", "Occupations of the d shells' natural orbitals, out of 1 for each spin, with U = 1 eV on Cr: Cr1, majority 0.96, 0.44, 0.43, 0.41, 0.38 and minority 0.39, 0.38, 0.36, 0.33, 0.26; Cr2, majority 0.96, 0.44, 0.43, 0.42, 0.38 and minority 0.39, 0.38, 0.36, 0.33, 0.27.", "The electrons with a U may settle in several states, and this is the lowest that a search found in this cell.", "The band gap is indirect, from the zone-boundary point k = (0.5, 0, 0) to a point near k = (0.26, 0.33, 0.69). Both edges of the gap belong to the majority spin. The least direct gap within one spin lies at a point near k = (0.38, 0.43, 0.74). Here k is in the reciprocal axes of the conventional cell.", "In our tests on oxides of tetravalent or pentavalent Cr, so narrow a gap in r²SCAN with a U was typically a quarter of HSE06's. So it may be several times too narrow, though the only one that we could set against measurement was too wide."]}, "run_times": {"relaxation_and_ground_state": ["The learned potential PET-OMat, first guess at the structure, which DFT may not use (13 atoms): 10 s on 4 vCPUs (Intel Xeon).", "r²SCAN+U single point, 5 runs (13 atoms): from 15 s (32 k-points, spin-polarised, light settings) to 36 s (48 k-points, spin-polarised) on 4 vCPUs (AMD EPYC), summing to 2.1 min.", "r²SCAN+U single point, 21 runs (spin-polarised): from 15 s (13 atoms, 120 k-points, light settings) to 36 s (13 atoms, 256 k-points) on 16 vCPUs (AMD EPYC), summing to 7.7 min.", "r²SCAN+U search for the lowest filling of the orbitals, 2 runs (13 atoms, 18 k-points, spin-polarised, light settings): 15 s to 2.4 min each on 4 vCPUs (AMD EPYC).", "r²SCAN+U relaxation, 6 runs (spin-polarised): from 39 s (13 atoms, 245 k-points, 2 steps) to 64 s (26 atoms, 64 k-points, 6 steps) on 16 vCPUs (AMD EPYC), summing to 5.0 min.", "r²SCAN+U single point with band energies, 3 runs (13 atoms, 252 k-points, spin-polarised): from 26 s (bands at 15 k-points) to 53 s (bands at 382 k-points) on 16 vCPUs (AMD EPYC), summing to 1.9 min.", "Together these used 4.2 vCPU-hours."]}}